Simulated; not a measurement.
{"step": "Si–H + HF → Si–F + H₂", "site": "a dangling bond on Si, backed by two Si and one Ge (a centre of the Pb family)", "place": "0.9 Å into the Si₀.₅Ge₀.₅ from interface 1, strained Si₀.₅Ge₀.₅(001) under SiO₂", "stack": "SiO₂ on strained Si₀.₅Ge₀.₅(001)", "series": ["a molecule that takes the H off one passivated site (at H106, a dangling bond on Si, backed by two Si and one Ge (a centre of the Pb family)) in a stack of SiO₂ on strained Si₀.₅Ge₀.₅(001), by the molecule", "the step X–H + HF → X–F + H₂ (X is the site's own atom), at the dangling bonds in a stack of SiO₂ on strained Si₀.₅Ge₀.₅(001)", "X–H + HF → X–F + H₂ (X is the site's own atom), at the dangling bond that H106 leaves in a stack of SiO₂ on Si(001) (model 3), and in stacks of the same bonding, by the channel's share of Ge"], "model": "The clean cell has 208 atoms and is 10.9 × 10.9 Å in the plane. It repeats 18 Å of Si₀.₅Ge₀.₅ and 12 Å of amorphous SiO₂, with no vacuum. In the plane the Si₀.₅Ge₀.₅ has r²SCAN's lattice constant of Si (a = 5.444 Å). The alloy is ordered, but its atoms that bond to the film's anions are all Si, and so are those that bear H. Its band edges are those of a 16-atom cell, which in r²SCAN lay within 0.06 eV (about 10% of the gap) of the mean of six random 64-atom ones. The film is one small, fully bonded network of about 2.2 g/cm³, which stands in for the glass. The channel's atoms with one, two and three bonds to O number 2, 5 and 2 at interface 1, and 2, 5 and 0 at interface 2. The cell has the bonds of a model of SiO₂ on Si(001). That is one of 48 networks that were annealed by switching bonds under a model of springs, with six H atoms on chosen sorts of site. The learned potential PET-MAD relaxed the lowest, and r²SCAN chose among eight for a low energy, a clean gap, a small field in the channel and a usual density. The cell was aged until 47 anneals and pushes with PET-MAD proposed nothing that r²SCAN put 0.01 eV lower. r²SCAN then relaxed its atoms and its period. A real interface has many local structures, and this is only one. The disorder of so small a cell leaves a built-in field of about 0.5 V/nm in the film, in HSE06, which shifts its levels with depth.", "method": "Plane-wave PAW DFT in our DFT code, with waves that fade out about a cutoff of 510 eV and end at 561, the one k-point (¼, ¼, ¼) and 0.01 eV of Gaussian smearing. A model of springs sketched routes for this step, with its possible partners and the sides from which they meet. A learned potential followed those, and proposed 2 routes. The meta-GGA r²SCAN took a single point at each one's top, and relaxed the ends of each, with all atoms free in a fixed lattice. It ran a climbing-image nudged elastic band of five inner images on 2 of them, and the one with about the lowest top is given, with a preference for the named bonds and for low ends. The screened hybrid HSE06 then relaxed that route's ends and band again. The values in the double range-separated hybrid HISS are single points on HSE06's structures. The values in r²SCAN+rVV10 and the GGA RPBE are single points on r²SCAN's structures. The periodic images of each stage's fitted dipole are removed by this study's own model of layered dielectrics. Every functional's start, top and end were solved with a search for lower electronic states. This is one step at one site of one model, and another mechanism can be lower. The energies have no vibrations, tunnelling or temperature.", "known_errors": "Against 10 measured activation energies of H₂'s reaction with dangling bonds and of the H's loss, with zero-point terms, HSE06 was 0.35 eV off on average (16% of their size). That missed our marks, but beat predicting no change between like cases. The others' mean misses were: HISS 0.36 eV (17%), r²SCAN 0.39 eV (18%). At the Si and Ge of a channel, its barriers counted from H₂ in the gas were on average 0.33 eV too low (21%), and its energies to free an H atom 0.48 eV too high (18%). Some of the measured barriers count from H₂ dissolved in the oxide, which could move that first error by 0.1 eV (6%) either way. Those are all in Si, SiGe, SiC or SiO₂, and no other material's, passivant's or step's energy was checked. In 162 cases drawn at random, a wider search from another seed found a top over 0.1 eV lower in r²SCAN for 11, by up to 1.05 eV (65% of its barrier). In 124 cases, VASP's r²SCAN barrier on the same structures differed by 0.01 eV on average (0.9%). A site alone was relaxed once from the clean stack's structure, with no search for lower forms. ", "notes": ["In r²SCAN another route's end, with the products placed otherwise, lies 0.12 eV under this one's, so the barrier from there is that much higher."], "conventions": "The reaction energy is the end's less the start's. Each is this route's own local minimum, with the reactants or the products side by side, and their lowest form can lie well under it. Atoms keep their numbers in the clean stack, but for added ones and the site's own H, which follow those, and z runs across the layers. Each near atom is given in one periodic image, so a bond may cross the cell's edge. An IAO charge is an atom's charge in our DFT code's intrinsic atomic orbitals.", "bonds_in_HSE06": {"broken": ["Si100–H209", "F210–H211"], "formed": ["Si100–F210", "H209–H211"]}, "barrier_eV": {"HSE06": 1.6, "HISS": 1.75, "r²SCAN": 1.52, "r²SCAN+rVV10": 1.51, "RPBE": 1.39}, "reverse_barrier_eV": {"HSE06": 1.95, "HISS": 2.11, "r²SCAN": 1.98, "r²SCAN+rVV10": 1.97, "RPBE": 1.8}, "reaction_energy_eV": {"HSE06": -0.34, "HISS": -0.37, "r²SCAN": -0.46, "r²SCAN+rVV10": -0.46, "RPBE": -0.4}, "eV over the neutral passivated site alone and HF in the gas": {"start": {"HSE06": -0.16, "HISS": -0.21, "r²SCAN": -0.35, "r²SCAN+rVV10": -0.5, "RPBE": 0.15}, "top": {"HSE06": 1.44, "HISS": 1.54, "r²SCAN": 1.17, "r²SCAN+rVV10": 1.02, "RPBE": 1.54}, "end": {"HSE06": -0.5, "HISS": -0.58, "r²SCAN": -0.81, "r²SCAN+rVV10": -0.96, "RPBE": -0.26}}, "eV over the neutral passivated site alone and H₂ in the gas": {"start": {"HSE06": 0.61, "HISS": 0.6, "r²SCAN": 0.64, "r²SCAN+rVV10": 0.54, "RPBE": 0.92}, "top": {"HSE06": 2.22, "HISS": 2.35, "r²SCAN": 2.16, "r²SCAN+rVV10": 2.05, "RPBE": 2.31}, "end": {"HSE06": 0.27, "HISS": 0.24, "r²SCAN": 0.18, "r²SCAN+rVV10": 0.08, "RPBE": 0.52}}, "reaction_energy_between_the_separated_parts_eV": {"HSE06": -0.78, "HISS": -0.81, "r²SCAN": -0.99, "r²SCAN+rVV10": -1.03, "RPBE": -0.77}, "agreement_of_the_functionals": {"spread_of_the_barrier": "0.36 eV, or 23% of HSE06's barrier", "all_give_the_reaction_energy_one_sign": true}, "paths": {"HSE06": {"distance_along_it_angstrom": [0.0, 1.17, 2.51, 3.65, 5.23, 6.74, 7.79], "uncorrected_energy_eV": [0.0, 0.25, 0.46, 1.6, 0.0, -0.34, -0.34], "lengths_angstrom": {"Si100–H209": [1.48, 1.49, 1.5, 1.69, 2.65, 3.09, 3.32], "Si100–F210": [3.13, 3.05, 2.9, 1.98, 1.62, 1.61, 1.61], "H209–H211": [2.89, 1.89, 1.51, 0.96, 0.74, 0.74, 0.74], "F210–H211": [0.94, 0.92, 0.93, 1.22, 2.08, 2.45, 2.56]}}, "r²SCAN": {"distance_along_it_angstrom": [0.0, 1.1, 2.44, 3.62, 5.11, 6.7, 7.75], "uncorrected_energy_eV": [0.0, 0.21, 0.45, 1.52, -0.06, -0.46, -0.46], "lengths_angstrom": {"Si100–H209": [1.48, 1.49, 1.5, 1.69, 2.61, 3.19, 3.33], "Si100–F210": [3.15, 2.97, 2.9, 2.01, 1.63, 1.62, 1.62], "H209–H211": [2.89, 2.22, 1.54, 0.96, 0.74, 0.74, 0.74], "F210–H211": [0.95, 0.93, 0.94, 1.23, 2.08, 2.4, 2.57]}}}, "hydrogen's_vibrations_in_r²SCAN": {"moving_atoms_with_all_others_held": ["H209", "H211"], "harmonic_modes_per_cm": {"start": [599, 608, 648, 750, 2187, 3416], "top": ["913i", 319, 1043, 1054, 1683, 2052], "end": [237, 324, 381, 427, 502, 4432]}, "zero_point_energy_to_add_eV": {"barrier": {"H": -0.128, "D": -0.09}, "reverse_barrier": {"H": -0.009, "D": -0.007}, "reaction_energy": {"H": -0.118, "D": -0.084}}}, "rates": {"about": "Estimates as (kT/h) exp(−barrier/kT), with any zero-point term above, and with no entropy or tunnelling. They are for atoms that already lie as at that end, so the supply of a reactant isn't in them. A barrier under 0.15 eV has none, nor has a path with no top between its ends, or an end that is held or that lies over a dip. The isotope ratio is from the harmonic partition functions of the modes above. An error of 0.1 eV is a factor of 18 at 125 °C, and of 6 at 400 °C.", "forward at 125 °C": {"log10_per_second": {"HSE06": -5.7, "HISS": -7.6, "r²SCAN": -4.7, "r²SCAN+rVV10": -4.6, "RPBE": -3.1}, "spread_in_decades": 4.5, "rate_over_that_with_D_for_every_moving_H": 3.4}, "forward at 400 °C": {"log10_per_second": {"HSE06": 2.1, "HISS": 1.0, "r²SCAN": 2.7, "r²SCAN+rVV10": 2.8, "RPBE": 3.7}, "spread_in_decades": 2.7, "rate_over_that_with_D_for_every_moving_H": 2.3}, "reverse at 125 °C": {"log10_per_second": {"HSE06": -11.7, "HISS": -13.7, "r²SCAN": -12.0, "r²SCAN+rVV10": -11.9, "RPBE": -9.8}, "spread_in_decades": 3.9, "rate_over_that_with_D_for_every_moving_H": 2.0}, "reverse at 400 °C": {"log10_per_second": {"HSE06": -1.4, "HISS": -2.6, "r²SCAN": -1.6, "r²SCAN+rVV10": -1.5, "RPBE": -0.3}, "spread_in_decades": 2.3, "rate_over_that_with_D_for_every_moving_H": 2.0}}, "electrons_in_HSE06": {"gap of Si₀.₅Ge₀.₅, eV": 0.74, "start": {"iao_charges": {"H209": -0.06, "F210": -0.52, "H211": 0.47, "Si100": 0.08}}, "top": {"iao_charges": {"H209": -0.1, "F210": -0.55, "H211": 0.3, "Si100": 0.38}}, "end": {"iao_charges": {"H209": 0.03, "F210": -0.54, "H211": -0.03, "Si100": 0.59}}}, "ends_in_HSE06": {"start": [{"atom": "H209", "bonds_angstrom": {"Si100": 1.48}}, {"atom": "F210", "bonds_angstrom": {"H211": 0.942}}, {"atom": "H211", "bonds_angstrom": {"F210": 0.942}}, {"atom": "Si100", "bonds_angstrom": {"H209": 1.48, "Si105": 2.304, "Si92": 2.317, "Ge93": 2.387}, "bond_angles_degrees": [100.4, 104.4, 110.0, 112.9, 113.6, 114.7]}], "end": [{"atom": "H209", "bonds_angstrom": {"H211": 0.741}}, {"atom": "F210", "bonds_angstrom": {"Si100": 1.612}}, {"atom": "H211", "bonds_angstrom": {"H209": 0.741}}, {"atom": "Si100", "bonds_angstrom": {"F210": 1.612, "Si105": 2.304, "Si92": 2.31, "Ge93": 2.414}, "bond_angles_degrees": [99.3, 105.2, 109.3, 112.5, 112.5, 118.2]}]}, "near_atoms_in_HSE06_angstrom": {"start": {"H211": [-0.78, -0.46, 2.16], "H209": [0.17, -0.06, -0.54], "F210": [-0.09, -1.0, 1.8], "Si100": [1.08, -1.08, -1.11], "O107": [-1.86, 1.07, -1.84], "O108": [-0.63, 2.85, -0.74], "O197": [-2.58, 1.45, 0.63], "Si97": [-2.12, 2.21, -0.72], "Si105": [2.4, -2.11, 0.48], "O174": [3.0, -0.82, 1.31], "O172": [1.72, 0.99, 2.92], "Si92": [-0.1, -2.53, -2.47], "Ge93": [2.73, 0.18, -2.29], "O192": [-2.22, 0.07, 2.79], "Si90": [0.1, 3.18, -2.23], "Si138": [-2.88, 1.46, 2.21], "Si135": [2.71, -0.28, 2.81], "O200": [1.88, -3.16, 1.63], "O206": [2.09, -1.5, 3.67], "O157": [0.36, 3.18, 3.1], "O204": [-2.79, -2.56, 2.48], "O171": [3.9, 2.21, 0.26], "Si127": [1.81, 2.55, 3.32], "Si134": [-2.91, -1.27, 3.44], "O203": [2.1, 4.15, 0.19], "Si101": [4.41, 1.36, -1.04], "Si117": [1.68, -3.01, 3.23], "O183": [0.16, -3.43, 3.59], "Si123": [3.41, 3.59, 0.94], "O188": [2.94, 3.28, 2.44], "Si98": [1.32, 4.79, -1.09], "O145": [-2.16, -1.53, 4.83]}, "top, those over 0.1 Å from the start": {"H211": [0.0, 0.0, 0.0], "H209": [0.71, 0.46, -0.45], "F210": [-0.56, -1.07, 0.2], "Si100": [1.03, -1.11, -0.98]}, "end, those over 0.1 Å from the start": {"H211": [1.62, 1.43, 0.45], "H209": [0.99, 1.8, 0.36], "F210": [-0.08, -0.31, -0.33], "Si100": [1.04, -1.19, -1.08], "O107": [-1.89, 1.15, -1.9]}}, "other_routes_in_r²SCAN": ["Its top lies 0.07 eV over the given one's."], "run_times": ["r²SCAN relaxation in our DFT code (208 atoms): 57 s on 16 vCPUs (AMD EPYC).", "r²SCAN single point with a search for lower states in our DFT code, 5 runs (208 to 210 atoms): 113 to 495 s each on 16 vCPUs (AMD EPYC, AMD EPYC 9755, Intel Xeon).", "sketches of the reaction's routes from a model of springs: 3 s on 2 vCPUs (AMD EPYC).", "searches for saddles and their ends with a learned potential, and not DFT (210 atoms): 24 s on one shared H100.", "r²SCAN single point in our DFT code, 2 runs (210 atoms): 72 to 93 s each on 16 vCPUs (Intel Xeon).", "r²SCAN relaxation of a reaction's end in our DFT code, 5 runs (208 to 210 atoms): 75 to 159 s each on 16 vCPUs (AMD EPYC, AMD EPYC 9755, Intel Xeon 6975P-C, Intel Xeon Platinum 8488C).", "r²SCAN elastic band in our DFT code, 2 runs (210 atoms): 662 to 1,977 s each on 16 vCPUs (AMD EPYC, Intel Xeon).", "HSE06 relaxation in our DFT code (208 atoms): 292 s on 16 vCPUs (AMD EPYC).", "HSE06 single point with a search for lower states in our DFT code (208 atoms): 31 s on one H200.", "HSE06 relaxation of a reaction's end in our DFT code, 3 runs (208 to 210 atoms): 228 to 409 s each on 16 vCPUs (AMD EPYC, Intel Xeon 6975P-C).", "HSE06 elastic band in our DFT code (210 atoms): 4,640 s on 32 vCPUs (Intel Xeon).", "HSE06 single point with a search for lower states in our DFT code, 4 runs (208 to 210 atoms): 463 to 997 s each on 32 vCPUs (AMD EPYC, Intel Xeon).", "HISS single point with a search for lower states in our DFT code, 4 runs (208 to 210 atoms): 601 to 996 s each on 32 vCPUs (AMD EPYC, Intel Xeon).", "HISS single point with a search for lower states in our DFT code (208 atoms): 64 s on one H100.", "RPBE single point with a search for lower states in our DFT code, 5 runs (208 to 210 atoms): 71 to 256 s each on 16 vCPUs (AMD EPYC, Intel Xeon Platinum 8124M).", "r²SCAN+rVV10 single point with a search for lower states in our DFT code, 5 runs (208 to 210 atoms): 103 to 241 s each on 16 vCPUs (AMD EPYC, AMD EPYC 9755, Intel Xeon, Intel Xeon 6975P-C).", "r²SCAN displacements of hydrogen in our DFT code, 3 runs (210 atoms): 258 to 834 s each on 16 vCPUs (AMD EPYC, Intel Xeon, Intel Xeon 6975P-C)."]}